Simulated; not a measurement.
{"formula": "In4As3P", "space_group": "Pmm2", "property": "point defect", "of": {"defect": "O on P's site"}, "method": {"name": "HSE06 supercell at one k-point, with the atoms held where r²SCAN+rVV10 left them after a search in PBEsol, and corrected for its size", "program": "VASP 6.6.1, with our DFT code for the band gap and the permittivities, and pydefect 0.10.1 for the correction", "known_error": "Twenty donors' levels were 0.13 eV from measured ones on average, but the eight deeper than 0.1 eV were 0.3 off and the worst 1.2."}, "notes": ["A shallow level's depth isn't the hybrid's own, since the model takes its mass and permittivity from the study in r²SCAN."], "caution": "Some of these results are doubtful; see the notes after them.", "structure": {"cell": {"a": 4.264, "b": 8.531, "c": 6.032}, "sites": [["In", "1a", 0, 0, 0], ["In", "1b", 0, 0.5, 0.0151], ["In", "2h", 0.5, 0.2559, 0.4998], ["As", "1c", 0.5, 0, 0.2544], ["As", "2g", 0, 0.2536, 0.7538], ["P", "1d", 0.5, 0.5, 0.2532]], "relaxed_in": "r²SCAN+rVV10", "starting_structure": "a calculated one from the Materials Project"}, "values": {"host_band_gap_eV": 0.64, "stable_charges": [1, 0], "transition_levels": [{"charges": "+1/0", "above_valence_band_eV": 0.64, "below_conduction_band_eV": 0.0, "kind": "shallow donor"}]}, "ground_state": {"method": "r²SCAN+rVV10", "program": "our DFT code", "energy_above_hull_meV_per_atom": 2, "magnetic_order": "none"}, "notes_on_the_results": {"notes": ["Charges from +1 to −3 were calculated, in a supercell of 48 atoms whose images lie 10.4 Å apart. There, at one mean-value k-point, away from Γ, VASP relaxed 18 defect structures with PBEsol, and then, with r²SCAN+rVV10, the best at each charge that the defect held. A relaxation stops, often at its first step in the second functional, once it is predicted to gain under 4 meV more in the first or 8 meV in the second, and that gain is counted. One that runs out of steps may have up to 50 meV left. The size correction (after Kumagai and Oba) uses a static permittivity of 13.7 to 14.4 by axis, from our DFT code's perturbation theory with r²SCAN. That functional gives this crystal a direct gap of only 0.36 eV, so the permittivity is a rough one, from a coarse k-mesh that avoids the points of high symmetry.", "VASP then ran HSE06 on three of the defect's structures and on the perfect cell, with the atoms held. Those are the states that were stable in r²SCAN or might become so, and the hybrid hasn't tested any other charge. The valence-band top is the perfect cell's highest level, moved by r²SCAN's step from its k-point to the true top, and the gap of 0.6 eV is HSE06's by our DFT code.", "As the Fermi level rises through the gap, the defect's charge goes from +1 to 0. (+1/0) is shallow: no deeper state of its electron was found, and a hydrogen-like model with a calculated band mass of 0.057 free-electron masses binds it by under 0.01 eV. No negative state was found to be stable in the gap (though the crossing (+1/−1) lies only 0.37 eV inside the conduction band).", "Counting from the valence-band top, the study from r²SCAN+rVV10's energies, in the same gap, has (+1/0) shallow, under 0.01 eV from the conduction-band bottom by a hydrogen-like model.", "At a charge of +1, it has 4 In at 2.33 Å, where P had 4 In at 2.56 Å.", "With so narrow a gap in r²SCAN the bands are far from parabolic, so the band mass is rough, and so is a shallow level's depth. Only the nearest neighbours are listed, so longer bonds may be left out.", "The remaining notes are on the crystal's structure and ground state.", "In r²SCAN+rVV10, a gap as narrow as this crystal's is often half the real one, or less."]}, "run_times": {"this_property": ["Our DFT code, r²SCAN single point, 2 runs (8 atoms): 10 s (54 k-points) and 20 s (180 k-points) on 4 vCPUs (AMD EPYC).", "Our DFT code, r²SCAN single point with band energies (8 atoms, 108 k-points, bands at 135 k-points): 10 s on 16 vCPUs (AMD EPYC).", "Our DFT code, r²SCAN single point with band energies, 3 runs (8 atoms, 108 k-points): from 10 s (bands at 4 k-points) to 14 s (bands at 17 k-points) on 4 vCPUs (AMD EPYC), summing to 35 s.", "Our DFT code, HSE06 single point with band energies (8 atoms, 108 k-points, bands at 3 k-points): 2.3 min on 16 vCPUs (AMD EPYC).", "Our DFT code, r²SCAN DFPT permittivity and Born charges with their ground state (8 atoms, 54 k-points): 87 s on 16 vCPUs (AMD EPYC).", "Our DFT code, r²SCAN DFPT Γ-point phonons with their ground state (8 atoms, 54 k-points): 7.7 min on 16 vCPUs (AMD EPYC).", "pydefect, finite-size charge corrections, 21 runs: 2 to 3 s each on 4 vCPUs (AMD EPYC), summing to 48 s.", "Its runs, timed or not, include those on the perfect crystal, and the semilocal search for the defect's structures."]}}